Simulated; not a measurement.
{"formula": "Ta6Nb5W", "space_group": "Immm", "property": "orbital make-up of the electronic states", "method": {"name": "r²SCAN, with Löwdin's projections of the states", "program": "our DFT code", "known_error": "In our tests on 61 crystals, our DFT code and VASP agreed within 0.05 eV on a centre and 1 point on a share nine times in ten, but another choice of orbitals often changes a share by 10 to 60% of itself, and typically moves a centre by 0.1 eV, or by 0.3 for an early metal's d and 0.7 for a metal's p."}, "notes": ["Our DFT code projects the states on free atoms' orbitals, made orthogonal by Löwdin's method, and our own script averages over energy, so counts and shares are approximate.", "A shell's centre is the mean energy of the middle 80% of its filled states, over all its element's atoms, and its marks are the means around their 10% and 90% points. Its count includes its share of the bonds, so a formally empty shell has one too.", "Energies are from the Fermi level, and states are counted down to −17 eV. A shell may have gaps between its marks, so its centre is a mean and needn't be a level. Weight in a distant band can pull a mark far out, and the centre too.", "Densities of states are of both spins, and are converged to about 5%, except beside narrow peaks and in dips. Those at the Fermi level are averaged over about 0.1 eV, so beside a steep edge they take in its tail.", "The rest of the states lies in shells that aren't named, such as most elements' outer s, or in no orbital, as between the atoms. Most metals' empty p shells aren't projected on, so their neighbours' counts and shares take in part of that weight.", "These states are calculated without spin–orbit coupling, which would split Ta 5d and W 5d."], "structure": {"cell": {"a": 4.653, "b": 6.576, "c": 13.975}, "sites": [["Ta", "4g", 0, 0.2558, 0], ["Ta", "8l", 0, 0.247, 0.336], ["Nb", "2b", 0, 0.5, 0.5], ["Nb", "4i", 0, 0, 0.166], ["Nb", "4j", 0.5, 0, 0.3323], ["W", "2c", 0.5, 0.5, 0]], "relaxed_in": "r²SCAN", "starting_structure": "a calculated one from the Alexandria database"}, "values": {"filled_shells": {"Ta 5d": {"electrons_per_atom": 4.0, "centre_eV": -1.71, "lower_mark_eV": -3.6, "upper_mark_eV": -0.3}, "Nb 4d": {"electrons_per_atom": 4.3, "centre_eV": -1.72, "lower_mark_eV": -3.7, "upper_mark_eV": -0.3}, "W 5d": {"electrons_per_atom": 5.0, "centre_eV": -1.95, "lower_mark_eV": -3.7, "upper_mark_eV": -0.5}}, "states_at_the_fermi_level_per_eV_per_atom": 1.22, "mean_states_per_eV_per_atom_in_ranges_from_the_fermi_level": {"−1.5 to 0 eV": 1.44, "−0.3 to 0 eV": 1.54, "0 to 0.3 eV": 1.04, "0 to 1.5 eV": 0.58}, "shares_at_the_fermi_level_percent": {"Ta 5d": 40, "Nb 4d": 40, "W 5d": 5, "the rest": 14}, "states_at_the_fermi_level_per_eV_per_atom_of_its_element": {"Ta 5d": 0.99, "Nb 4d": 1.17, "W 5d": 0.78}}, "ground_state": {"method": "r²SCAN", "program": "our DFT code", "energy_above_hull_meV_per_atom": 14, "magnetic_order": "none"}, "notes_on_the_results": {"notes": ["Within 1.5 eV of the Fermi level the density of states, per eV and atom and averaged over about 0.1 eV, is highest (1.80) at the lower end of that range. Within 1.5 eV of the Fermi level it is lowest (0.33) at +1.10 eV."]}, "run_times": {"this_property": ["Our DFT code, r²SCAN single point with density of states (12 atoms, 8×8×8 k-mesh, 15×15×15 k-mesh for the density of states): 60 s on 16 vCPUs (AMD EPYC)."]}}